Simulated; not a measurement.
{"formula": "La2PtCuSi4", "space_group": "Amm2", "property": "relaxed structure and formation energy", "method": {"name": "r²SCAN", "program": "dft", "known_error": "On alloys and other crystals with few anions or none in our tests, it missed measured formation enthalpies by 0.05 eV per atom and volumes by 1.5% on average. Its competing phases and elements may have used any of our builds. Put on one zero, their energies agreed within 0.13 meV per atom in nine of ten, but about one magnetic run in fifty ended in another state."}, "notes": ["A learned potential took the relaxation's first steps, and DFT finished it. No distortion of lower symmetry was looked for, except any that an order of spins or orbitals brings, so the crystal may be unstable against one.", "The values with spin–orbit coupling rest on a further run, with no atom moved. All the others leave it out.", "The hull is built from a list of measured and predicted phases of these elements, in the same method. Most of those were relaxed by a learned potential and then loosely by DFT, which in a few left the potential's cell as it was.", "In our tests the cohesive energies of 22 transition metals missed by 0.4 eV per atom on average, and a compound carries its elements' errors in proportion.", "The states at the Fermi level are averaged over about 0.1 eV.", "A label such as La1 counts that element's sites, in the structure's order.", "The formation energy is relative to double hcp La, fcc Pt, fcc Cu and diamond Si.", "Our list of phases has no other structure of this formula, so none was compared."], "structure": {"cell": {"a": 4.189, "b": 4.329, "c": 16.976}, "sites": [["La", "2a", 0, 0, 0], ["La", "2b", 0.5, 0, 0.2108], ["Pt", "2a", 0, 0, 0.7908], ["Cu", "2b", 0.5, 0, 0.4321], ["Si", "2a", 0, 0, 0.3594], ["Si", "2a", 0, 0, 0.6466], ["Si", "2b", 0.5, 0, 0.5725], ["Si", "2b", 0.5, 0, 0.862]], "relaxed_in": "r²SCAN", "before_relaxation": {"source": "a calculated one from the Open Quantum Materials Database", "space_group": "Amm2", "cell": {"a": 4.202, "b": 4.318, "c": 16.977}, "sites": [["La", "2a", 0, 0, 0], ["La", "2b", 0.5, 0, 0.2104], ["Pt", "2a", 0, 0, 0.7899], ["Cu", "2b", 0.5, 0, 0.4327], ["Si", "2a", 0, 0, 0.3592], ["Si", "2a", 0, 0, 0.6458], ["Si", "2b", 0.5, 0, 0.5729], ["Si", "2b", 0.5, 0, 0.8618]]}}, "values": {"formation_energy_eV_per_atom": -0.871, "energy_above_hull_meV_per_atom": 11, "cohesive_energy_eV_per_atom": 5.38, "band_gap_eV": 0.0, "states_at_fermi_level_per_eV_per_atom": 0.24, "unenhanced_sommerfeld_coefficient_mJ_per_K2_per_mol_of_atoms": 0.56, "density_g_per_cm3": 7.0, "volume_Å3_per_atom": 19.24, "magnetic_order": "none", "formation_energy_with_spin_orbit_eV_per_atom": -0.869, "band_gap_with_spin_orbit_eV": 0.0, "states_at_fermi_level_with_spin_orbit_per_eV_per_atom": 0.24, "dimensions_of_bonding": 3, "is_polar": true, "nearest_neighbours_Å": {"Cu–Si": 2.38, "Pt–Si": 2.42, "Si–Si": 2.44, "La–Si": 3.14}, "neighbours": {"La1": "10 Si at 3.14 to 3.30 Å and 4 Cu at 3.23 Å", "La2": "10 Si at 3.19 to 3.36 Å and 4 Pt at 3.30 Å", "Pt": "5 Si (2 at 2.42, 1 at 2.45 and 2 at 2.46 Å) and 4 La at 3.30 Å", "Cu": "5 Si (1 at 2.38, 2 at 2.43 and 2 at 2.47 Å) and 4 La at 3.23 Å", "Si1 and Si4": "2 Cu at 2.43 to 2.47 Å, 2 Pt at 2.42 to 2.46 Å, 4 Si at 3.01 Å and 4 La at 3.14 to 3.36 Å", "Si2": "2 Si at 2.44 Å, 1 Pt at 2.45 Å and 6 La (4 at 3.20 and 2 at 3.30 Å)", "Si3": "1 Cu at 2.38 Å, 2 Si at 2.44 Å and 6 La (2 at 3.19 and 4 at 3.25 Å)"}, "shortest_distances_of_other_pairs_Å": {"Pt–Cu": 3.85}, "lowest_mixture_of_other_formulas": [{"formula": "LaPtSi2", "space_group": "Cmcm", "share_of_atoms": 0.333, "formation_energy_eV_per_atom": -1.101, "structure_is_from": "the Materials Project"}, {"formula": "La2CuSi3", "space_group": "Fmmm", "share_of_atoms": 0.25, "formation_energy_eV_per_atom": -0.811, "structure_is_from": "Alexandria"}, {"formula": "LaCu2Si2", "space_group": "I4/mmm", "share_of_atoms": 0.208, "formation_energy_eV_per_atom": -0.615, "structure_is_from": "the Materials Project"}, {"formula": "LaPtSi3", "space_group": "I4mm", "share_of_atoms": 0.208, "formation_energy_eV_per_atom": -0.882, "structure_is_by_analogy": true}], "energy_above_that_mixture_meV_per_atom": 11}, "notes_on_the_results": {"notes": ["No lower state came from starting with parallel spins."]}, "run_times": {"relaxation_and_ground_state": ["The learned potential PET-MAD, first guess at the structure, which DFT may not use (8 atoms): 16 s on 4 vCPUs (AMD EPYC).", "r²SCAN single point, 5 runs (8 atoms): from 12 s (224 k-points, light settings) to 28 s (540 k-points) on 4 vCPUs (AMD EPYC), summing to 1.7 min.", "r²SCAN relaxation (8 atoms, 280 k-points, 6 steps): 12 s on 16 vCPUs (AMD EPYC).", "r²SCAN single point with band energies (8 atoms, 270 k-points, bands at 254 k-points): 10 s on 16 vCPUs (AMD EPYC).", "r²SCAN single point with density of states (8 atoms, 189 k-points, 1,512-point k-mesh for the density of states): 14 s on 16 vCPUs (AMD EPYC).", "r²SCAN+SOC single point with density of states (8 atoms, 189 k-points, 1,512-point k-mesh for the density of states): 45 s on 16 vCPUs (AMD EPYC).", "Together these used 29 vCPU-minutes."]}}